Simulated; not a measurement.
{"fragment": "H", "formula": "H", "covered_by": "H*, 21 in the cell, or 17.9 a nm²", "face": "CoSi(100)", "about": "Part of a network of reactions for the thermal atomic layer deposition of CoSi on itself. The slab was cut from the crystal at rev-vdW-DF2's lattice (a = 4.419 Å), and is 7.5 Å thick, with its lowest 50% of atoms held and Co and Si outermost. In rev-vdW-DF2 it had the lowest surface energy, by only 1 to 3%, of 29 endings of 6 low-index faces that aren't polar, each in its smallest cell, at chemical potentials midway between those of the film's equilibria with its two neighbouring solids. In rev-vdW-DF2's tests of this slab with Cl, CO and an adatom, a finer k-mesh than the energies' moved an energy of adsorption by up to 0.008 eV (0.5%), a wider cell (where the site was the same) by 0.005 eV (0.3%), and more held layers by 0.01 eV (0.7%), where the percentages are of those energies' mean size. The clean slab has no moment in rev-vdW-DF2, but r²SCAN+rVV10 has a magnetic state that is 20 meV an atom lower, which isn't used.", "method": "Plane-wave PAW DFT in our DFT code. rev-vdW-DF2 made the structures and vibrations, from starts that learned potentials proposed, and r²SCAN+rVV10, optB88-vdW and RPBE are single points on those structures. optB88-vdW is close kin to rev-vdW-DF2, so their agreement shows little. RPBE has no dispersion, so it binds large fragments too weakly, to the slab and to each other. A star marks what is adsorbed. Energies are electronic, with no zero-point energy unless they say so. PET-MAD ran with D3 dispersion. The slab is Co48Si48, with its lowest 48 atoms held, in a cell of 1.17 nm² by 22.5 Å, with a dipole correction. Its k-mesh is 2×2 shifted for structures and 3×3 for energies, which are extrapolated from a Gaussian smearing of 0.2 eV. Each energy had a search for lower electronic states. rev-vdW-DF2's also tested for a magnet, and the other methods have spin only where it found one. In a bond or a structure the slab's atoms are marked (s) and the layer's (l), and z is from the slab's highest atom under the layer alone. Atoms count as bonded within 1.22 times the sum of their covalent radii plus 0.1 Å, and hollows of different stacking aren't told apart. Wavenumbers are with the slab held still, so by the reduced mass the stretch of a bond to one of its atoms is too low, by up to about half where that atom is much the lighter. The layer is held still too, so the stretch of a heavy atom's bond to one of its light atoms can be several times too low. The layer's copies are spectators, and whatever the equation names is added to them. Every structure has that same count, which stay whole on the slab but are arranged anew, and its energy is taken against the layer alone, as its own search arranged it, which needn't be the lowest way. What is added can squeeze the spectators into the rest of a small cell, which can cost more than on a wide face at this coverage. Only a metal atom that is added, bare or in a complex, may bond to spectators, and not if one of its ligands is their like. Any other bond to one counts as another species, and so as another step. Whether such a layer would form, or last at a process's temperature, isn't tested here.", "the_layer_alone_in_rev-vdW-DF2": {"copies_by_their_bonds": {"H to 1 Co and 1 Si": 21}}, "known_errors": ["Against 9 binding energies of H, O and small molecules on Ru, Rh and Ir, derived from measurements, the mean absolute error was 0.33 eV (29% of the mean size) in rev-vdW-DF2, 0.49 (43%) in r²SCAN+rVV10, 0.33 (29%) in optB88-vdW and 0.29 (25%) in RPBE. In rev-vdW-DF2, all of them were too strong. RPBE's error is mostly that of NH₃ and two alkanes, which it binds too weakly or not at all. In rev-vdW-DF2, 7 differences between them of over 0.2 eV (0.61 on average) were 25% off, and 100% had the right sign. So rev-vdW-DF2 missed our pass mark (0.2 eV and 25%, with differences under 50% off and 85% right in sign). Trends between faces are barely tested. No measured case had a halogen, a precursor or a large ligand, or was on Mo or a compound.", "That check is of clean faces. Among spectators only two values were checked, water's binding among O on Ru and CO's barrier to burning among O on Rh (with 0.44 of a layer, against the measured 0.5), and the mean absolute error was 0.18 eV (20% of the mean size) in rev-vdW-DF2, 0.33 (37%) in r²SCAN+rVV10, 0.18 (21%) in optB88-vdW and 0.27 (30%) in RPBE. These are too few for a pass.", "A lower arrangement may exist. A fragment that is no step's reactant has seldom had such a start.", "Of 161 random states and tops on covered faces, a search twice as long from another seed found one lower by over 0.1 eV for 29 (18%), by 1.12 eV at most, and only a higher one for 25. It found one for 1 of the 2 that had none.", "In 14 random cases with no spin in the narrower cells, VASP's r²SCAN+rVV10 gave the saddles' heights over their two ends within 0.008 eV of this program's on average (1.0% of their mean size), and 0.04 eV at worst."], "search": "The learned potential PET-MAD relaxed 68 starts, and then 32 changes to the lowest. Some were set aside, as two spectators came within bonding distance (15 starts); it bonded to a spectator (7 starts); a spectator rose out of contact with the slab (6 starts). Another learned potential relaxed the lowest again. DFT relaxed 5 of the proposed structures.", "reaction": "0.5 H2(g) → H*", "its_energy_eV": {"covered": {"rev-vdW-DF2": -0.02, "r²SCAN+rVV10": -0.1, "optB88-vdW": 0.03, "RPBE": 0.13, "range": "0.23 eV, of values near zero (0.13 eV without RPBE)", "signs": "differ, but only by RPBE's"}, "clean": {"rev-vdW-DF2": -0.22, "r²SCAN+rVV10": -0.29, "optB88-vdW": -0.19, "RPBE": -0.12}}, "rise_from_the_clean_face_eV": {"rev-vdW-DF2": 0.2, "r²SCAN+rVV10": 0.18, "optB88-vdW": 0.22, "RPBE": 0.24, "range": "0.06 eV, 29% of their mean size (0.04 eV without RPBE)", "signs": "agree"}, "in_rev-vdW-DF2": {"bonded": "H to 1 Co and 1 Si", "bonded_on_the_clean_face": "H to 1 Co and 1 Si", "bonds_to_the_slab_Å": {"H1–Co(s)": [1.55], "H1–Si(s)": [1.82]}, "bader_charge_e": -0.29, "work_function_eV": {"the_layer_alone": 4.51, "with_it": 4.48}, "wavenumbers_cm-1": "668 744 1703", "to_the_nearest_spectators_Å": ["H1–H(l) 2.03", "H1–H(l) 2.17", "H1–H(l) 2.31"], "structure_Å": "H1 0.00 0.00 0.78; Si(s) 0.57 0.62 -0.84; Co(s) -0.94 -0.94 0.00; H(l) -1.92 -0.57 1.13; H(l) -0.61 -2.06 1.11; H(l) 2.04 -1.06 0.52"}, "run_times": ["a search for a fragment's layers with the learned potential PET-MAD (124 atoms): 2,853 s on 16 vCPUs (AMD EPYC).", "anneals by molecular dynamics, and relaxations with a learned potential, and not DFT (117 atoms): 70 s on one shared H100.", "relaxations with a learned potential, and not DFT, 2 runs (117 to 118 atoms): 2 s each on one shared H100.", "rev-vdW-DF2 relaxation of a slab in our DFT code, 9 runs (117 to 118 atoms): 73 to 130 s each on 16 vCPUs (AMD EPYC, Intel Xeon).", "rev-vdW-DF2 single point on a slab in our DFT code, with a search for lower electronic states, 4 runs (117 to 118 atoms): 44 to 974 s each on 16 vCPUs (AMD EPYC, Intel Xeon).", "a search for a fragment's poses with the learned potential PET-MAD (97 atoms): 80 s on 16 vCPUs (AMD EPYC).", "a search for a fragment's poses among spectators with the learned potential PET-MAD (118 atoms): 453 s on 16 vCPUs (Intel Xeon).", "r²SCAN+rVV10 single point on a slab in our DFT code, with a search for lower electronic states, 2 runs (117 to 118 atoms): 161 to 320 s each on 16 vCPUs (AMD EPYC, Intel Xeon).", "optB88-vdW single point on a slab in our DFT code, with a search for lower electronic states, 2 runs (117 to 118 atoms): 57 to 79 s each on 16 vCPUs (AMD EPYC, Intel Xeon).", "RPBE single point on a slab in our DFT code, with a search for lower electronic states, 2 runs (117 to 118 atoms): 55 to 69 s each on 16 vCPUs (AMD EPYC, Intel Xeon).", "rev-vdW-DF2 force constants of an adsorbate by finite differences in our DFT code (118 atoms): 108 s on 16 vCPUs (Intel Xeon)."]}